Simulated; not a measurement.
{"formula": "V3IrPt2", "space_group": "P4/mmm", "property": "magnetic moments under pressure", "method": {"name": "r²SCAN, from cells of slightly less and more volume with the shape and atoms relaxed, at 0 K", "program": "dft", "known_error": "In our tests of r²SCAN on three strongly magnetic metals, the net moment's fall with pressure was within 12% of the measured one in two of them, but three times too small in YFe₂, and in 29 crystals whose d ln m/d ln V was 1 or more, another meta-GGA found no magnetic order in half, and typically differed by a factor of two in the rest."}, "notes": ["The values leave out spin–orbit coupling.", "The remaining notes are on the crystal's structure and ground state.", "r²SCAN can give a metal moments that are too large, or that the real one lacks, and can choose the wrong order."], "structure": {"cell": {"a": 2.718, "c": 11.405}, "sites": [["V", "1a", 0, 0, 0], ["V", "2g", 0, 0, 0.34], ["Ir", "1d", 0.5, 0.5, 0.5], ["Pt", "2h", 0.5, 0.5, 0.1678]], "relaxed_in": "r²SCAN", "starting_structure": "a calculated one from the Alexandria database"}, "values": {"log_moment_slope_with_log_volume": 6.19, "hydrostatic_bulk_modulus_GPa": 232}, "ground_state": {"method": "r²SCAN", "program": "dft", "energy_above_hull_meV_per_atom": 41, "magnetic_order": "antiferromagnetic"}, "notes_on_the_results": {"notes": ["With 2% less and more volume (steps of 0.02 in ln V), and the shape and atoms relaxed, in the same magnetic order, the pressure changes by +4.84 and −4.43 GPa, which is a bulk modulus of 232 GPa. Each 1% of volume changes a by 0.37% and c by 0.26%.", "The integral of the spin density's size, which is 0.49 μB per atom, changes by −13.24% when squeezed and by +11.50% when stretched, so d ln m/d ln V is 6.19.", "The remaining notes are on the crystal's structure and ground state.", "Another structure of this formula, one from Alexandria in space group Imma, lies 9 meV per atom below the crystal."]}, "run_times": {"this_property": ["r²SCAN relaxation in a fixed cell, 5 runs (12 atoms, 486 k-points, spin-polarised): from 14 s (1 step) to 34 s (3 steps) on 16 vCPUs, summing to 2.0 min."]}}